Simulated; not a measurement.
{"formula": "MoSeS", "space_group": "R3m", "property": "point defect", "of": {"defect": "N on S's site"}, "method": {"name": "HSE06 supercell at one k-point, with the atoms held where r²SCAN+rVV10 left them after a search in PBEsol, and corrected for its size", "program": "VASP 6.6.1, with our DFT code for the band gap and the permittivities, our DFT code for the step to the valence-band top, and pydefect 0.10.1 for the correction", "known_error": "Only two deep acceptors' levels were checked, which were 0.06 and 0.13 eV deeper than measured. Any check of this hybrid's levels against measurement, here or in the notes, used r²SCAN's step from the supercell's highest filled level to the valence-band top. None was repeated with the hybrid's own step, which is used here. That step is calculated in our DFT code, and is taken to be the same in VASP."}, "notes": ["Charges from +1 to −1 were calculated, in a supercell of 48 atoms whose images lie 9.8 Å apart. There, at one mean-value k-point, away from Γ, VASP relaxed six defect structures with PBEsol, and then, with r²SCAN+rVV10, the best at each charge that the defect held. A relaxation stops, often at its first step in the second functional, once it is predicted to gain under 4 meV more in the first or 8 meV in the second, and that gain is counted. One that runs out of steps may have up to 50 meV left. The size correction (after Kumagai and Oba) uses a static permittivity of 6.6 to 16.0 by axis.", "Only the nearest neighbours are listed, so longer bonds may be left out."], "caution": "Some of these results are doubtful; see the notes after them.", "structure": {"cell": {"a": 3.24, "c": 19.014}, "sites": [["Mo", "3a", 0, 0, 0], ["Se", "3a", 0, 0, 0.4223], ["S", "3a", 0, 0, 0.2534]], "relaxed_in": "r²SCAN+rVV10", "starting_structure": "a calculated one from the Open Quantum Materials Database"}, "values": {"host_band_gap_eV": 1.37, "stable_charges": [0, -1], "transition_levels": [{"charges": "0/-1", "above_valence_band_eV": null, "below_conduction_band_eV": null}]}, "ground_state": {"method": "r²SCAN+rVV10", "program": "our DFT code", "energy_above_hull_meV_per_atom": 7, "magnetic_order": "none"}, "notes_on_the_results": {"notes": ["VASP then ran HSE06 on three of the defect's structures and on the perfect cell, with the atoms held. Those are the states that were stable in r²SCAN or might become so, and the hybrid hasn't tested any other charge. The valence-band top is the perfect cell's highest level, moved by HSE06's own step from its k-point to the true top, and the gap of 1.4 eV is HSE06's by our DFT code. The step from the perfect cell's highest filled level to the valence-band top is 0.53 eV, by two HSE06 runs in our DFT code on r²SCAN+rVV10's structures: the perfect supercell at its one k-point, and the crystal's own cell on a k-mesh. Having only one k-point shifts that level, usually downwards through the exact exchange, and counting the step from it cancels that error.", "A carrier that is widely spread in r²SCAN isn't shown to be localised in the hybrid. In so small a cell its exchange with itself and the size correction then make its level too deep, so that isn't settled. In our tests such acceptors came out 0.15 to 0.35 eV deeper than measured.", "As the Fermi level rises through the gap, the defect's charge goes from 0 to −1. (0/−1) isn't settled, and came out 0.30 eV above the valence-band top and 1.07 eV below the conduction-band bottom. No positive state was found to be stable in the gap (though the crossing (+1/0) lies only 0.17 eV inside the valence band).", "At a charge of −1, it has 3 Mo at 2.01 Å, where S had 3 Mo at 2.41 Å, and lies 0.6 Å off the site. At a charge of 0, with one unpaired electron, it has 3 Mo at 2.01 Å, where S had 3 Mo at 2.41 Å, and lies 0.6 Å off the site.", "The remaining notes are on the crystal's structure and ground state.", "At its size, the gap in r²SCAN+rVV10 is typically 20 to 40% too narrow, by our tests, and can be under half the real one."]}, "run_times": {"this_property": ["Our DFT code, r²SCAN single point, 2 runs (3 atoms): 4 s (196 k-points) and 4 s (722 k-points) on 4 vCPUs (AMD EPYC).", "Our DFT code, r²SCAN single point with band energies, 3 runs (3 atoms): from 3 s (196 k-points, bands at 37 k-points) to 7 s (432 k-points, bands at 4 k-points) on 4 vCPUs (AMD EPYC), summing to 15 s.", "Our DFT code, HSE06 single point with band energies (3 atoms, 432 k-points, bands at 3 k-points): 31 s on 16 vCPUs (AMD EPYC).", "Our DFT code, r²SCAN DFPT Γ-point phonons, permittivity and Born charges with their ground state (3 atoms, 338 k-points, further k-points of its own for the field's response): 37 s on 4 vCPUs (AMD EPYC).", "pydefect, finite-size charge corrections, 8 runs: 2 to 3 s each on 4 vCPUs (AMD EPYC), summing to 18 s.", "Our DFT code, HSE06 single point of the perfect supercell for the step to the valence-band top (48 atoms, 1 k-point): 23 s on 16 vCPUs (Intel Xeon).", "Our DFT code, HSE06 single point with band edges for the step to the valence-band top (3 atoms, 324 k-points): 22 s on 16 vCPUs (Intel Xeon).", "Its runs, timed or not, include those on the perfect crystal, and the semilocal search for the defect's structures."]}}